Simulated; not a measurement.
{"formula": "RhPtZn", "space_group": "Pm", "property": "plasma frequency and Fermi velocity", "method": {"name": "r²SCAN", "program": "The DFT code and BoltzTraP2 26.3.1", "known_error": "In our tests on 28 metals, its plasma frequencies missed the measured ones by 13% in the median and were mostly too high, most of all in the magnets Fe and FeSn, at 1.7 and 2.6 times the measured."}, "notes": ["BoltzTraP2 interpolated the bands from 1770 irreducible k-points. The sums over the Fermi surface are at 300 K, without spin–orbit coupling. The plasma frequency is Drude's, unscreened. All electrons are taken to have one mean free path λ, which isn't calculated. Correlations that make electrons heavier are left out."], "structure": {"cell": {"a": 4.596, "b": 2.782, "c": 6.695, "beta": 99.67}, "sites": [["Rh", "1a", 0, 0, 0], ["Rh", "1a", 0.2627, 0, 0.6614], ["Pt", "1a", 0.5179, 0, 0.3126], ["Pt", "1b", 0.7652, 0.5, 0.6641], ["Zn", "1b", 0.0261, 0.5, 0.3337], ["Zn", "1b", 0.4924, 0.5, 0.9829]], "relaxed_in": "r²SCAN", "starting_structure": "a calculated one from the Open Quantum Materials Database"}, "values": {"plasma_frequency_eV": 5.68, "rms_fermi_velocity_1e5_m_per_s": 5.13, "resistivity_times_mean_free_path_1e-16_ohm_m2": 8.29, "lowest_plasma_frequency_eV": 4.73, "highest_plasma_frequency_eV": 6.62, "resistivity_times_mean_free_path_along_best_axis_1e-16_ohm_m2": 6.03, "resistivity_times_mean_free_path_along_worst_axis_1e-16_ohm_m2": 11.8}, "ground_state": {"method": "r²SCAN", "program": "dft", "energy_above_hull_meV_per_atom": 83, "magnetic_order": "none"}, "notes_on_the_results": {"notes": ["The plasma frequency is 6.62 eV along b, 5.52 at 22° from a and 4.73 at 6° from [101], with a root mean square of 5.68. On their own k-mesh, these sums have 0.66 states per eV and atom at the Fermi level.", "The resistivity times λ is 6.03 × 10⁻¹⁶ Ω m² along b, 9.00 at 22° from a and 11.8 at 6° from [101], with a harmonic mean of 8.29."]}, "run_times": {"this_property": ["r²SCAN single point with band energies (6 atoms, 490 k-points, bands at 246 k-points): 44 s on 4 vCPUs (Intel Xeon).", "r²SCAN single point with band energies, 5 runs (6 atoms, 490 k-points): from 16 s (bands at 320 k-points) to 54 s (bands at 885 k-points) on 16 vCPUs (Intel Xeon), summing to 2.3 min.", "BoltzTraP2, band interpolation and Boltzmann transport, 3 runs (6 atoms, 8 bands): from 11 s (246 irreducible k-points) to 21 s (1,770 irreducible k-points) on 4 vCPUs (AMD EPYC), summing to 45 s.", "Together these used 42 vCPU-minutes."]}}